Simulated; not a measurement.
{"formula": "BiAl2S4", "space_group": "P4/nnc", "property": "Raman spectrum", "method": {"name": "harmonic modes at Γ, from force constants, Born charges and Raman tensors by perturbation theory in r²SCAN, with Placzek's formula for a powder's areas at 532 nm and 300 K, off resonance", "program": "The DFT code, with our own scripts for the modes, their symmetries and their areas", "known_error": "In our tests on 40 insulators, half of 110 measured Raman lines were met within 1.4%, and nine in ten within 7%; the line of largest area was the one that is measured strongest in 8 of 10 crystals (whose spectra we took from memory), and no efficiency was set against a measured one."}, "notes": ["Strongest means of largest area. Widths aren't calculated, and a narrow line may stand taller.", "Only a few kinds of bond are examined in naming a mode's motion, so it may also stretch others.", "The vibrations are calculated without spin–orbit coupling, which can shift them with such heavy atoms.", "The remaining notes are on the crystal's structure and ground state.", "Without spin–orbit coupling, the gap in r²SCAN of a compound of Pb, Bi or Po can be far wider than the real one, as it is in PbTe and Bi₂Te₃.", "With spin–orbit coupling a gap in r²SCAN is usually too narrow, so it needn't be nearer the real one than the gap without."], "caution": "Some of these results are doubtful; see the notes after them.", "values": {"lines_allowed_by_symmetry": 25, "strongest_line_cm-1": 62, "strongest_line_percent_of_area": 27, "strongest_line_efficiency_1e-9_per_cm_per_sr": 960, "total_efficiency_1e-9_per_cm_per_sr": 3500, "lines": [{"frequency_cm-1": 38, "symmetry": "Eg", "area_percent_of_strongest": null, "kinetic_energy_and_motion": "Bi 79%, S 16%"}, {"frequency_cm-1": 62, "symmetry": "Eg", "area_percent_of_strongest": 100, "kinetic_energy_and_motion": "Bi 93%"}, {"frequency_cm-1": 81, "symmetry": "Eg", "area_percent_of_strongest": 4, "kinetic_energy_and_motion": "S 64%, Al 36%"}, {"frequency_cm-1": 102, "symmetry": "B2g", "area_percent_of_strongest": 3, "kinetic_energy_and_motion": "S 66%, Al 34%"}, {"frequency_cm-1": 105, "symmetry": "Eg", "area_percent_of_strongest": 2, "kinetic_energy_and_motion": "S 64%, Al 27%"}, {"frequency_cm-1": 119, "symmetry": "A1g", "area_percent_of_strongest": 81, "kinetic_energy_and_motion": "Bi 100%"}, {"frequency_cm-1": 130, "symmetry": "Eg", "area_percent_of_strongest": 5, "kinetic_energy_and_motion": "S 58%, Al 30%"}, {"frequency_cm-1": 165, "symmetry": "Eg", "area_percent_of_strongest": 3, "kinetic_energy_and_motion": "S 53%, Al 46%"}, {"frequency_cm-1": 175, "symmetry": "B1g", "area_percent_of_strongest": 3, "kinetic_energy_and_motion": "S 77%, Al 23%"}, {"frequency_cm-1": 189, "symmetry": "B2g", "area_percent_of_strongest": 5, "kinetic_energy_and_motion": "S 97%"}, {"frequency_cm-1": 199, "symmetry": "Eg", "area_percent_of_strongest": "<1", "kinetic_energy_and_motion": "S 90%"}, {"frequency_cm-1": 200, "symmetry": "A1g", "area_percent_of_strongest": 98, "kinetic_energy_and_motion": "S 100%"}, {"frequency_cm-1": 213, "symmetry": "B1g", "area_percent_of_strongest": "<1", "kinetic_energy_and_motion": "S 96%"}, {"frequency_cm-1": 217, "symmetry": "Eg", "area_percent_of_strongest": 10, "kinetic_energy_and_motion": "S 82%, Al 16%"}, {"frequency_cm-1": 294, "symmetry": "B2g", "area_percent_of_strongest": "<1", "kinetic_energy_and_motion": "S 73%, Al 27%"}, {"frequency_cm-1": 319, "symmetry": "A1g", "area_percent_of_strongest": "<1", "kinetic_energy_and_motion": "S 100%"}, {"frequency_cm-1": 358, "symmetry": "B1g", "area_percent_of_strongest": 6, "kinetic_energy_and_motion": "S 95%"}, {"frequency_cm-1": 371, "symmetry": "A1g", "area_percent_of_strongest": 24, "kinetic_energy_and_motion": "S 100%; stretches Al–S"}, {"frequency_cm-1": 373, "symmetry": "Eg", "area_percent_of_strongest": "<1", "kinetic_energy_and_motion": "Al 52%, S 48%; stretches Al–S"}, {"frequency_cm-1": 375, "symmetry": "Eg", "area_percent_of_strongest": 13, "kinetic_energy_and_motion": "Al 55%, S 45%; stretches Al–S"}, {"frequency_cm-1": 422, "symmetry": "B2g", "area_percent_of_strongest": "<1", "kinetic_energy_and_motion": "Al 66%, S 34%; stretches Al–S"}, {"frequency_cm-1": 440, "symmetry": "Eg", "area_percent_of_strongest": 6, "kinetic_energy_and_motion": "Al 61%, S 39%; stretches Al–S"}, {"frequency_cm-1": 459, "symmetry": "Eg", "area_percent_of_strongest": "<1", "kinetic_energy_and_motion": "Al 63%, S 37%; stretches Al–S"}, {"frequency_cm-1": 474, "symmetry": "B1g", "area_percent_of_strongest": "<1", "kinetic_energy_and_motion": "Al 68%, S 32%; stretches Al–S"}, {"frequency_cm-1": 513, "symmetry": "B2g", "area_percent_of_strongest": "<1", "kinetic_energy_and_motion": "Al 70%, S 30%; stretches Al–S"}], "optical_modes_by_where_symmetry_allows_them": {"Raman": "4A1g + 4B1g + 5B2g + 12Eg", "infrared": "5A2u + 11Eu", "neither Raman nor infrared": "5A1u + 5A2g + 3B1u + 4B2u"}, "mean_electronic_permittivity": 5.72}, "structure": {"origin_choice": 2, "cell": {"a": 7.621, "c": 11.944}, "sites": [["Bi", "4e", 0.25, 0.25, 0.1188], ["Al", "4c", 0.25, 0.75, 0.75], ["Al", "4d", 0.25, 0.75, 0], ["S", "16k", 0.0895, 0.5944, 0.6251]], "relaxed_in": "r²SCAN", "starting_structure": "a calculated one from the Materials Project"}, "ground_state": {"method": "r²SCAN", "program": "dft", "energy_above_hull_meV_per_atom": 0, "magnetic_order": "none"}, "notes_on_the_results": {"notes": ["Its lines under 50 cm⁻¹ aren't counted among the strongest, in the shares or in the efficiencies. They lie close to the laser's own line, and their areas go nearly as the inverse square of an unsure frequency. As calculated, and in percent of the strongest line above 50 cm⁻¹, the area is 1 at 38 cm⁻¹.", "The line at 200 cm⁻¹ is 98% as strong as the strongest, so a small error could make them change places.", "A separate calculation of its harmonic spectrum, by frozen waves, found no imaginary mode at its own wavevectors."]}, "run_times": {"this_property": ["r²SCAN DFPT Γ-point phonons, permittivity and Born charges with their ground state (28 atoms, 18 k-points, further k-points of its own for the field's response): 62 s on 16 vCPUs (AMD EPYC).", "r²SCAN DFPT Raman tensors and χ⁽²⁾ with their ground state (28 atoms, 2×2×2 k-mesh, 48-point k-mesh for the density and further k-points of its own for the field's response): 79 s on 16 vCPUs (AMD EPYC).", "Together these used 38 vCPU-minutes."]}}